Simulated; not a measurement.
{"formula": "CaTiO3", "space_group": "Cmcm", "property": "vacancy", "of": {"defect": "Ti vacancy", "charge": 0}, "method": {"name": "r²SCAN supercell, relaxed in a fixed cell", "program": "dft", "known_error": "In 25 pure metals the vacancy's energy was 0.3 eV from the measured one on average and up to 1.1 eV off, and five vacancies other than O's in compounds with a gap were 0.2 to 1.1 eV too low; no alloy or metallic compound was checked, and of magnetic compounds only two oxides, whose O vacancies were 0.3 and 0.9 eV too high."}, "notes": ["Only the neutral defect was calculated, though in a crystal with a gap a charged one may cost less.", "The remaining notes are on the crystal's structure and ground state.", "A real form can lie above another if it is made at high pressure or temperature. DFT can also misrank two forms, as r²SCAN puts rutile above anatase, and hcp Co above bcc.", "The gap in r²SCAN is typically 20 to 30% too narrow, by our tests."], "structure": {"cell": {"a": 7.599, "b": 7.675, "c": 7.668}, "sites": [["Ca", "4c", 0, 0.0097, 0.25], ["Ca", "4c", 0, 0.5148, 0.25], ["Ti", "8d", 0.25, 0.25, 0], ["O", "8e", 0.2052, 0, 0], ["O", "8f", 0, 0.2919, 0.0438], ["O", "8g", 0.2048, 0.745, 0.25]], "relaxed_in": "r²SCAN", "starting_structure": "a calculated one from the Materials Project"}, "values": {"formation_energy_with_its_atom_put_in_its_element_eV": null, "element_as": null, "change_of_net_moment_muB": null}, "ground_state": {"method": "r²SCAN", "program": "dft", "energy_above_hull_meV_per_atom": 12, "magnetic_order": "none"}, "notes_on_the_results": {"notes": ["Its energy isn't settled. The crystal itself has a lower form, into which the defect lets it relax. With the atom put back, the supercell of 80 atoms relaxes to 10 meV per atom under the crystal, or 0.83 eV in all. There O has moved furthest, by 0.34 Å, and to within 0.1 Å the space group is P2_1/m. In a supercell of 80 atoms that repeats every 10.8 Å, the calculation gave 14.05 eV for the vacancy, against ω-Ti (space group P6/mmm, lower in r²SCAN than its usual form). The vacancy is set against the supercell relaxed without it, which lies 0.83 eV under the undistorted crystal. A lone vacancy's energy in this crystal may be very different, so nothing here counts as a value. A learned potential (PET-OMat) finds the crystal itself ready to distort, as DFT does, so DFT started from the undistorted crystal. There was no general search for other minima, and one may be lower. Nine further starting structures for DFT had a new bond or two between the vacancy's anions, or one anion moved into the empty site. One of the second kind gave the lowest form. Its lead over the other forms may include the crystal's own gain.", "The remaining notes are on the crystal's structure and ground state.", "The crystal lies 12 meV per atom above another structure of this formula, a measured one (COD 1567488) in space group Pnma."]}, "run_times": {"this_property": ["The learned potential PET-OMat, relaxations of a supercell with a vacancy (79 atoms, 1 defect position): 63 s on 16 vCPUs (AMD EPYC).", "r²SCAN relaxation in a fixed cell, 12 runs (2×2×2 k-mesh): from 32 s (80 atoms, 7 steps) to 1.9 min (79 atoms, spin-polarised, 13 steps) on 16 vCPUs, summing to 15 min.", "r²SCAN single point, 22 runs: from 22 s (79 atoms, 16 k-points) to 1.8 min (79 atoms, 2×2×2 k-mesh, spin-polarised) on 16 vCPUs, summing to 19 min.", "r²SCAN single point, 2 runs (20 atoms): 5 s (32 k-points) and 6 s (64 k-points) on 4 vCPUs (AMD EPYC).", "Together these used 9.5 vCPU-hours.", "Its runs, timed or not, include those on the perfect crystal, but not any shared ones behind its element's energy."]}}